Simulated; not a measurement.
{"formula": "BaGaN", "space_group": "C2/m", "property": "magnetic moments under pressure", "method": {"name": "r²SCAN, from cells of slightly less and more volume with the shape and atoms relaxed, at 0 K", "program": "dft", "known_error": "In our tests of r²SCAN on three strongly magnetic metals, the net moment's fall with pressure was within 12% of the measured one in two of them, but three times too small in YFe₂, and in 29 crystals whose d ln m/d ln V was 1 or more, another meta-GGA found no magnetic order in half, and typically differed by a factor of two in the rest."}, "caution": "The crystal's structure or ground state is in some doubt; see the notes after the results.", "values": {"log_moment_slope_with_log_volume": 1.04, "hydrostatic_bulk_modulus_GPa": 46.8}, "structure": {"cell": {"a": 7.66, "b": 4.307, "c": 8.79, "beta": 102.98}, "sites": [["Ba", "4i", 0.0803, 0, 0.3043], ["Ga", "4i", 0.3347, 0, 0.9997], ["N", "4i", 0.4205, 0, 0.4646]], "relaxed_in": "r²SCAN", "starting_structure": "a calculated one from the Alexandria database"}, "ground_state": {"method": "r²SCAN", "program": "dft", "energy_above_hull_meV_per_atom": 53, "magnetic_order": "antiferromagnetic"}, "notes_on_the_results": {"notes": ["With 2% less and more volume (steps of 0.02 in ln V), and the shape and atoms relaxed, in the same magnetic order, the pressure changes by +0.98 and −0.89 GPa, which is a bulk modulus of 46.8 GPa. Each 1% of volume changes a by 0.32%, b by 0.31% and c by 0.40%, and the angles too.", "The integral of the spin density's size, which is 0.18 μB per atom, changes by −2.13% when squeezed and by +2.01% when stretched, so d ln m/d ln V is 1.04.", "The remaining notes are on the crystal's structure and ground state.", "Learned potentials relaxed some other structures of this formula and put them higher, and DFT didn't calculate them, so one may still be lower.", "Only some starts reach its moments, and DFT often gives such a metal moments that the real one lacks, so this one's may not be real."]}, "run_times": {"this_property": ["r²SCAN relaxation in a fixed cell, 7 runs (12 atoms, 320 k-points, spin-polarised): from 31 s (2 steps) to 66 s (4 steps) on 16 vCPUs (Intel Xeon), summing to 5.8 min."]}}